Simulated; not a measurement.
{"formula": "PdPtAgBi", "space_group": "F-43m", "property": "orbital make-up of the electronic states", "method": {"name": "r²SCAN, with Löwdin's projections of the states", "program": "our DFT code", "known_error": "In our tests on 61 crystals, our DFT code and VASP agreed within 0.05 eV on a centre and 1 point on a share nine times in ten, but another choice of orbitals often changes a share by 10 to 60% of itself, and typically moves a centre by 0.1 eV, or by 0.3 for an early metal's d and 0.7 for a metal's p."}, "notes": ["Our DFT code projects the states on free atoms' orbitals, made orthogonal by Löwdin's method, and our own script averages over energy, so counts and shares are approximate.", "A shell's centre is the mean energy of the middle 80% of its filled states, over all its element's atoms, and its marks are the means around their 10% and 90% points. Its count includes its share of the bonds, so a formally empty shell has one too.", "Energies are from the Fermi level, and states are counted down to −12 eV, or −17 for Bi 6s and Bi 6p. A shell may have gaps between its marks, so its centre is a mean and needn't be a level. Weight in a distant band can pull a mark far out, and the centre too.", "Densities of states are of both spins, and are converged to about 5%, except beside narrow peaks and in dips. Those at the Fermi level are averaged over about 0.1 eV, so beside a steep edge they take in its tail.", "The rest of the states lies in shells that aren't named, such as most elements' outer s, or in no orbital, as between the atoms. Most metals' empty p shells aren't projected on, so their neighbours' counts and shares take in part of that weight.", "These states are calculated without spin–orbit coupling, which would split Bi 6p and Pt 5d."], "values": {"filled_shells": {"Pd 4d": {"electrons_per_atom": 9.5, "centre_eV": -2.61, "lower_mark_eV": -4.7, "upper_mark_eV": -1.3}, "Pt 5d": {"electrons_per_atom": 9.2, "centre_eV": -2.83, "lower_mark_eV": -5.1, "upper_mark_eV": -1.2}, "Ag 4d": {"electrons_per_atom": 9.8, "centre_eV": -4.62, "lower_mark_eV": -5.6, "upper_mark_eV": -2.6}, "Bi 6s": {"electrons_per_atom": 1.8, "centre_eV": -11.18, "lower_mark_eV": -12.3, "upper_mark_eV": -2.5}, "Bi 6p": {"electrons_per_atom": 3.2, "centre_eV": -4.3, "lower_mark_eV": -6.4, "upper_mark_eV": -0.8}}, "states_at_the_fermi_level_per_eV_per_atom": 0.43, "mean_states_per_eV_per_atom_in_ranges_from_the_fermi_level": {"−1.5 to 0 eV": 0.59, "−0.3 to 0 eV": 0.42, "0 to 0.3 eV": 0.46, "0 to 1.5 eV": 0.25}, "shares_at_the_fermi_level_percent": {"Bi 6p": 25, "Pt 5d": 23, "Pd 4d": 17, "Bi 6s": 6, "Ag 4d": 4, "the rest": 24}, "states_at_the_fermi_level_per_eV_per_atom_of_its_element": {"Pd 4d": 0.3, "Pt 5d": 0.4, "Ag 4d": 0.066, "Bi 6s": 0.11, "Bi 6p": 0.44}}, "structure": {"cell": {"a": 6.643}, "sites": [["Pd", "4a", 0, 0, 0], ["Pt", "4b", 0.5, 0.5, 0.5], ["Ag", "4c", 0.25, 0.25, 0.25], ["Bi", "4d", 0.75, 0.75, 0.75]], "relaxed_in": "r²SCAN", "starting_structure": "a calculated one from the Alexandria database"}, "ground_state": {"method": "r²SCAN", "program": "our DFT code", "energy_above_hull_meV_per_atom": 86, "magnetic_order": "none"}, "notes_on_the_results": {"notes": ["Within 1.5 eV of the Fermi level the density of states, per eV and atom and averaged over about 0.1 eV, is highest (0.95) at −0.85 eV. It stays above half of that from −1.08 to −0.48 eV. Within 1.5 eV of the Fermi level it is lowest (0.16) at the upper end of that range."]}, "run_times": {"this_property": ["Our DFT code, r²SCAN single point with density of states (4 atoms, 9×9×9 k-mesh, 17×17×17 k-mesh for the density of states): 29 s on 4 vCPUs (Intel Xeon)."]}}